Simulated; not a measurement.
{"material": "amorphous Ge₄₀Te₃₉S₂₁", "family": "selector and phase-change alloys", "design": {"base": "Ge", "second": "Te", "second_percent": 39, "third": "S", "third_percent": 21, "fourth": null, "fourth_percent": 0}, "nominal_atomic_percent": {"Ge": 40.0, "S": 21.0, "Te": 39.0}, "method": "One cell of this glass, which learned potentials quenched from the melt and DFT then relaxed. One cell's values scatter about the glass's. The melts were cooled under a load, which was chosen to bring six trial glasses near their measured densities. So fast a quench leaves more disorder than a real glass has, and the composition may really crystallise or unmix. VASP then calculated the cells in r²SCAN+rVV10 at one k-point, without spin. A cell counts as relaxed if no force is over 0.15 eV/Å. A learned potential proposes how the ions follow a strain or a field, and directions in which it slides are pinned. That can leave one cell's modulus a fifth too high. The moduli are Voigt's averages, an upper bound. Neighbours are counted within 0.4 Å of the sum of their covalent radii but not across four-membered rings, and their means are over the atoms. The mean bond length averages each kind of bond's median. The formation energy is from the elements' crystals and molecules, whose runs had their own cutoff and k-meshes, with no correction. The electrons' responses are plain r²SCAN's. The spectrum is of independent electrons on a finer mesh, with the empty bands raised by HSE06's shift. Tauc's line is fitted where α is 100,000 to 400,000 per cm. The index is at 1550 nm, from that spectrum alone. The index leaves out the defects' absorption, below the Tauc gap or under 0.25 eV in r²SCAN. A nearly gapless cell's index can be a fifth from the others'.", "check_against_measurements": {"summary": "Against measurements on chalcogenide films and glasses, this method's mean error, and its root-mean-square error in a change, were: density 3% low and 4% (32 cases, and 1 with no value); Young's modulus 14% low and 20% (32 cases); index 7% high and 11% (18 cases); dielectric constant κ 4% high and 24% (8 cases, and 2 with no value); Tauc gap 22% low and 29% (27 cases). Over amorphous materials of all sorts, they were 1% high and 2% for 50 bond lengths, and 1% high and 13% for 53 coordination numbers. Between like materials the Tauc gap did no better than predicting no change. There were too few cases to judge dielectric constant κ. No formation energy or thermal conductivity was compared.", "properties": {"density": {"bar": "met", "least_change_taken_as_resolved": "10%"}, "Young's modulus": {"bar": "missed, with an error in a change of 20%, against a bar of 13% and 44% for predicting no change", "least_change_taken_as_resolved": "22%"}, "refractive index": {"bar": "missed, with an error in a change of 11%, against a bar of 3.5% and 22% for predicting no change", "least_change_taken_as_resolved": "13%"}, "mean bond length": {"bar": "missed, with an error in a change of 2.7% among films, against a bar of 2% and 22% for predicting no change", "least_change_taken_as_resolved": "4%"}, "mean coordination number": {"bar": "missed, with an error in a change of 13% (15% among films), against a bar of 10% and 69% for predicting no change", "least_change_taken_as_resolved": "17%"}}, "failed": {"Tauc gap, between like materials": "an error in a change of 29%, against a bar of 9% and 24% for predicting no change"}}, "atoms_in_the_cell": {"Ge": 40, "S": 21, "Te": 39}, "density_g_per_cm3": 4.755, "youngs_modulus_gpa": 23.354, "mean_coordination": 2.78, "mean_bond_length_angstrom": 2.535, "formation_energy_ev_per_atom": -0.047, "static_dielectric_constant": 19.441, "refractive_index": 3.89, "tauc_gap_ev": 0.632, "bulk_modulus_gpa": 19.598, "shear_modulus_gpa": 8.973, "electronic_dielectric_constant": 12.004, "hse06_gap_between_levels_at_gamma_ev": 0.819, "failures": [], "structure_from_the_learned_potential": {"cubic_cell_side_angstrom": 14.343, "positions_angstrom": {"Ge": [[9.331, 8.987, 10.593], [3.96, 13.087, 7.026], [10.165, 12.315, 8.122], [13.581, 4.771, 12.715], [10.756, 4.949, 6.12], [2.072, 5.865, 11.373], [2.522, 1.524, 3.295], [9.564, 4.577, 11.526], [8.808, 7.828, 5.661], [7.778, 11.974, 7.49], [6.179, 5.411, 11.363], [5.537, 2.158, 5.1], [13.37, 11.768, 3.894], [2.057, 7.512, 8.546], [6.45, 10.731, 12.109], [6.081, 4.127, 1.281], [11.95, 8.665, 4.842], [11.517, 1.217, 8.853], [4.377, 10.053, 0.567], [9.483, 10.963, 3.589], [5.997, 10.099, 5.42], [2.082, 14.169, 8.341], [3.48, 9.272, 11.238], [11.777, 13.017, 6.363], [6.06, 6.008, 3.471], [11.785, 12.072, 11.613], [9.716, 4.914, 0.636], [8.569, 2.905, 4.182], [0.312, 4.042, 1.666], [4.268, 6.953, 10.926], [2.368, 3.645, 0.293], [3.109, 13.169, 11.453], [13.606, 13.765, 11.143], [10.211, 12.443, 13.518], [10.116, 3.061, 7.897], [14.181, 12.281, 0.218], [2.742, 6.905, 2.638], [10.541, 9.007, 12.959], [2.397, 4.417, 5.474], [6.226, 12.822, 13.407]], "S": [[13.572, 11.637, 6.12], [10.274, 9.996, 5.637], [13.051, 9.662, 3.168], [9.687, 3.345, 13.363], [7.75, 5.822, 1.066], [8.196, 6.359, 11.819], [4.974, 10.687, 10.407], [3.236, 0.686, 10.002], [6.929, 1.849, 3.138], [1.714, 9.278, 9.862], [0.95, 5.767, 9.419], [3.785, 3.38, 3.834], [4.262, 7.027, 8.655], [1.264, 8.01, 6.563], [12.712, 0.581, 7.038], [10.113, 13.937, 9.648], [12.922, 1.488, 10.595], [12.966, 3.63, 0.229], [9.611, 10.503, 0.108], [4.94, 14.29, 12.411], [8.34, 11.067, 11.008]], "Te": [[5.614, 3.404, 12.812], [1.029, 12.747, 2.677], [3.478, 1.343, 0.829], [8.922, 1.335, 6.25], [7.398, 12.348, 4.87], [3.908, 5.798, 0.464], [0.965, 14.329, 13.062], [13.072, 7.691, 7.226], [6.533, 4.662, 8.882], [11.366, 6.941, 0.098], [13.004, 9.983, 12.676], [11.172, 13.306, 3.812], [8.287, 2.802, 9.934], [3.554, 10.633, 6.249], [6.068, 13.646, 8.539], [13.393, 5.051, 6.52], [0.393, 12.431, 9.232], [10.578, 3.244, 2.553], [0.565, 6.969, 13.177], [7.179, 9.42, 7.666], [10.222, 6.856, 7.951], [3.506, 3.227, 7.637], [2.325, 10.185, 13.335], [1.162, 1.862, 7.049], [11.953, 13.82, 0.508], [11.449, 10.451, 9.461], [1.6, 3.354, 12.085], [4.153, 14.134, 4.57], [0.207, 6.398, 2.755], [6.919, 8.662, 3.419], [7.523, 5.006, 5.438], [14.308, 2.164, 3.394], [3.914, 6.656, 5.029], [10.736, 6.675, 3.839], [2.995, 9.469, 2.678], [5.361, 12.285, 1.445], [6.298, 8.68, 13.742], [11.924, 5.193, 10.611], [8.368, 14.245, 13.444]]}}, "structure_relaxed_by_dft": {"cubic_cell_side_angstrom": 14.402, "positions_angstrom": {"Ge": [[9.281, 9.172, 10.67], [4.146, 13.077, 7.126], [10.291, 12.353, 8.257], [13.613, 4.685, 12.666], [10.916, 4.8, 5.71], [2.051, 5.8, 11.23], [2.227, 1.421, 3.921], [9.548, 4.478, 11.409], [8.913, 7.859, 5.735], [7.913, 11.974, 7.621], [6.184, 5.416, 11.35], [5.547, 1.977, 5.171], [13.406, 11.826, 4.003], [2.105, 7.554, 8.422], [6.446, 10.893, 12.122], [6.054, 4.202, 1.179], [12.079, 8.648, 4.936], [11.554, 1.251, 8.941], [4.326, 10.122, 0.478], [9.572, 10.85, 3.704], [6.142, 10.12, 5.508], [2.215, 14.13, 8.42], [3.465, 9.297, 11.2], [11.889, 13.07, 6.507], [6.146, 6.095, 3.417], [11.889, 12.137, 11.766], [9.603, 4.993, 0.48], [8.461, 2.828, 4.057], [0.179, 4.274, 1.678], [4.261, 6.973, 10.888], [2.251, 3.648, 0.416], [3.179, 13.302, 11.653], [13.728, 13.866, 11.311], [10.267, 12.55, 13.639], [10.167, 3.077, 7.81], [14.264, 12.431, 0.361], [2.792, 6.991, 2.698], [10.413, 9.126, 13.089], [2.662, 4.47, 5.762], [6.268, 12.966, 13.476]], "S": [[13.651, 11.66, 6.215], [10.365, 9.926, 5.779], [13.08, 9.732, 3.235], [9.704, 3.359, 13.317], [7.644, 5.956, 0.778], [8.255, 6.309, 11.669], [4.933, 10.802, 10.432], [3.175, 0.704, 10.148], [6.821, 1.676, 3.13], [1.695, 9.279, 9.805], [1.045, 5.722, 9.193], [3.766, 3.273, 4.065], [4.316, 7.143, 8.604], [1.374, 8.085, 6.43], [12.821, 0.568, 7.181], [10.188, 14.003, 9.76], [12.967, 1.504, 10.712], [12.934, 3.752, 0.216], [9.471, 10.654, 0.143], [5.067, 0.063, 12.421], [8.367, 11.286, 11.076]], "Te": [[5.575, 3.413, 12.821], [0.966, 12.963, 2.839], [3.256, 1.4, 1.096], [9.055, 1.283, 6.118], [7.592, 12.341, 4.991], [3.853, 5.821, 0.515], [1.005, 0.108, 13.299], [13.21, 7.643, 7.147], [6.484, 4.655, 8.852], [11.314, 6.955, 14.38], [12.926, 10.088, 13.071], [11.201, 13.324, 3.957], [8.217, 2.727, 9.819], [3.713, 10.59, 6.418], [6.252, 13.687, 8.646], [13.654, 4.819, 5.676], [0.461, 12.477, 9.409], [10.422, 3.324, 2.394], [0.458, 6.953, 12.939], [7.346, 9.405, 7.777], [10.475, 6.63, 7.731], [3.717, 3.121, 7.891], [2.239, 10.104, 13.328], [1.353, 1.792, 7.073], [11.993, 13.866, 0.701], [11.52, 10.463, 9.656], [1.577, 3.328, 12.154], [4.301, 13.974, 4.682], [0.227, 6.762, 2.466], [7.06, 8.73, 3.433], [7.516, 4.903, 5.389], [13.946, 2.744, 3.719], [4.076, 6.74, 5.059], [10.69, 6.811, 3.765], [3.139, 9.554, 2.702], [5.259, 12.374, 1.389], [6.285, 8.786, 13.68], [11.935, 5.113, 10.561], [8.433, 14.364, 13.648]]}}, "run_times": ["melt and quench on a learned NEP in LAMMPS, and an anneal on PET-MAD-S 1.6, 6 runs (100 atoms): 1,205 to 1,273 s each on 4 vCPUs (AMD EPYC).", "r²SCAN+rVV10 relaxation in VASP, 6 runs (100 atoms): 492 to 988 s each on 16 vCPUs (AMD EPYC, Intel Xeon).", "r²SCAN response to a field in VASP, 4 runs (100 atoms): 1,440 to 4,115 s each on 16 vCPUs (AMD EPYC, Intel Xeon).", "r²SCAN+rVV10 force constants in VASP, 4 runs (100 atoms): 668 to 1,282 s each on 16 vCPUs (AMD EPYC, Intel Xeon).", "r²SCAN+rVV10 elastic constants in VASP, 6 runs (100 atoms): 814 to 1,736 s each on 16 vCPUs (AMD EPYC, Intel Xeon).", "HSE06 levels in VASP, 4 runs (100 atoms): 158 to 245 s each on 16 vCPUs (AMD EPYC, Intel Xeon).", "r²SCAN optical spectrum in VASP, 4 runs (100 atoms): 734 to 876 s each on 16 vCPUs (AMD EPYC)."]}